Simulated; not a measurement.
{"formula": "NiPd6Cu2", "space_group": "Fmmm", "property": "Bader charges", "method": {"name": "r²SCAN, with Bader's analysis of the density", "program": "our DFT code", "known_error": "In our tests on over 100 crystals, our DFT code's and VASP's mean charges of an element differed by 0.01 e in the median, and by about 0.3 e at most, in perchlorates, where our DFT code's match a calculation with all the electrons."}, "notes": ["A Bader charge is not an oxidation state: in a salt it's usually smaller, and in an alloy it also counts how the atoms share the space.", "Our own script averages the atoms' charges, and gives any maximum of the density on a bond between two like atoms of a non-metal or metalloid to those atoms.", "Electrons between the atoms, as in an electride, count as an atom's unless the density has a maximum there.", "The remaining notes are on the crystal's structure and ground state.", "r²SCAN can give a metal moments that are too large, or that the real one lacks, and can choose the wrong order."], "caution": "The crystal's structure or ground state is in some doubt; see the notes after the results.", "values": {"mean_charges_e": {"Ni": 0.36, "Pd": -0.15, "Cu": 0.26}, "mean_basin_volumes_Å3": {"Ni": 10.8, "Pd": 15.3, "Cu": 10.8}}, "structure": {"cell": {"a": 3.898, "b": 10.944, "c": 11.647}, "sites": [["Ni", "4a", 0, 0, 0], ["Pd", "8h", 0, 0.3429, 0], ["Pd", "16m", 0, 0.1583, 0.1658], ["Cu", "8i", 0, 0, 0.3318]], "relaxed_in": "r²SCAN", "starting_structure": "a calculated one from the Alexandria database"}, "ground_state": {"method": "r²SCAN", "program": "our DFT code", "energy_above_hull_meV_per_atom": 2, "magnetic_order": "ferromagnetic", "kind_of_order_is_decided_in_this_method": false}, "notes_on_the_results": {"notes": ["The remaining notes are on the crystal's structure and ground state.", "A distortion to a lower symmetry shifts atoms by up to 0.01 Å, which is averaged out in the structure that is given."]}, "run_times": {"this_property": ["Our DFT code, r²SCAN single point with Bader charges (18 atoms, 640 k-points, spin-polarised): 10 min on 16 vCPUs (AMD EPYC)."]}}